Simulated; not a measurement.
{"formula": "HoPO4", "space_group": "I4_1/amd", "property": "Seebeck coefficient against doping and temperature", "of": {"carriers": "holes"}, "method": {"name": "Boltzmann equation at a constant relaxation time, on HSE06's bands without spin–orbit coupling, as our own script fitted them to its levels and r²SCAN's", "program": "Our DFT code and BoltzTraP2 26.3.1", "known_error": "In our only tests with gaps over 1 eV in r²SCAN, on three oxides and TiCoSb, whose gaps reach 2.2 eV, it fell short of all 14 measured coefficients, typically by a third. Those tests were with spin–orbit coupling."}, "notes": ["BoltzTraP2 interpolated the bands from 193 k-points that symmetry leaves distinct, and misses further points near the edges by about 3 meV.", "Each mass is that of one parabolic band with as many holes and the same conductivity or Seebeck coefficient.", "The values without an axis are for grains of all orientations side by side.", "While one sign of carrier conducts, the coefficient depends on how the relaxation time changes with energy, and not on its length. The second set of values has scattering in proportion to the density of states, which in doped crystals missed measurements by more, nearly always falling short, and sometimes had the wrong sign.", "Doping only moves the Fermi level in the static crystal's bands, which is crude at 10²¹ per cm³. Phonon drag and polarons are left out, and whether the crystal can be so doped or so heated isn't calculated.", "The remaining notes are on the crystal's structure and ground state.", "Ho is calculated as trivalent, with its 4f electrons held in the core, so their moment and levels are left out. Its PAW file is pslibrary's, regenerated with an added f projector that was set by agreement with VASP.", "The gap in r²SCAN is usually too narrow, but the 4f levels that are left out, above all Pr's and Tb's, can really lie inside a wide gap, and make the real one narrower still."], "caution": "Some of these results are doubtful; see the notes after them.", "values": {"net_doping_per_cm3": [1e+18, 1e+19, 1e+20, 1e+21], "seebeck_coefficient_microvolt_per_K": {"300 K": [673, 476, 283, 140], "600 K": [811, 613, 416, 236], "900 K": [869, 671, 473, 280]}, "seebeck_coefficient_with_scattering_by_density_of_states_microvolt_per_K": {"300 K": [608, 410, 216, 56], "600 K": [713, 514, 319, 145], "900 K": [788, 590, 393, 210]}, "seebeck_coefficient_by_axis_microvolt_per_K": {"a": {"300 K": [666, 468, 275, 130], "600 K": [796, 597, 401, 221], "900 K": [855, 657, 459, 267]}, "c": {"300 K": [728, 530, 336, 185], "600 K": [872, 674, 476, 284], "900 K": [911, 713, 514, 315]}}, "conductivity_over_relaxation_time_1e18_per_ohm_m_s": {"300 K": [0.0096, 0.096, 0.95, 9.0], "600 K": [0.0091, 0.091, 0.91, 9.0], "900 K": [0.0087, 0.087, 0.87, 8.7]}, "conductivity_over_relaxation_time_by_axis_1e18_per_ohm_m_s": {"a": {"300 K": [0.013, 0.13, 1.2, 11], "600 K": [0.011, 0.11, 1.1, 10], "900 K": [0.0098, 0.098, 0.97, 9.5]}, "c": {"300 K": [0.0035, 0.035, 0.36, 4.7], "600 K": [0.0055, 0.055, 0.56, 6.2], "900 K": [0.0067, 0.067, 0.67, 7.0]}}, "fermi_level_below_the_valence_band_top_eV": {"300 K": [-0.14, -0.08, -0.01, 0.08], "600 K": [-0.34, -0.22, -0.1, 0.04], "900 K": [-0.57, -0.39, -0.21, -0.02]}, "conductivity_mass_in_electron_masses": {"300 K": [2.9, 2.9, 3.0, 3.1], "600 K": [3.1, 3.1, 3.1, 3.1], "900 K": [3.2, 3.2, 3.2, 3.3]}, "seebeck_mass_in_electron_masses": {"300 K": [4.0, 4.0, 4.1, 5.5], "600 K": [5.8, 5.9, 5.9, 6.5], "900 K": [6.1, 6.1, 6.1, 6.2]}, "highest_power_factor_over_relaxation_time_1e10_W_per_m_K2_s": {"300 K": 18, "600 K": 50, "900 K": 68}, "doping_at_that_power_factor_per_cm3": {"300 K": 1e+21, "600 K": 1e+21, "900 K": 1e+21}, "seebeck_coefficient_at_that_power_factor_microvolt_per_K": {"300 K": 140, "600 K": 236, "900 K": 280}, "gap_of_these_bands_eV": 8.06}, "structure": {"origin_choice": 2, "cell": {"a": 6.862, "c": 5.993}, "sites": [["Ho", "4a", 0, 0.75, 0.125], ["P", "4b", 0, 0.25, 0.375], ["O", "16h", 0, 0.0746, 0.2146]], "relaxed_in": "r²SCAN", "starting_structure": "a measured one from the Crystallography Open Database"}, "ground_state": {"method": "r²SCAN", "program": "our DFT code", "energy_above_hull_meV_per_atom": 0, "magnetic_order_without_4f_moments": "none"}, "notes_on_the_results": {"notes": ["The bands are r²SCAN's, corrected by a fit to HSE06's own levels at 57 k-points. Near the edges the fit misses a point that is left out of it by about 4 meV, on average.", "The bands have a gap of 8.06 eV, against a gap of 6.88 eV in r²SCAN. The 4f electrons of Ho are held in the core. That leaves out their moments, which would scatter the carriers, and their levels, which may lie in the gap and trap them.", "Within 0.3 eV of their top, the valence bands have maxima at Γ (one valley), at a point near k = (0, 0, 0.43) (2 valleys, 0.14 eV lower) and at a point near k = (0.18, 0, 0.42) (2 valleys, 0.14 eV lower). Here k is in the reciprocal axes of the conventional cell. Valleys with a barrier of under 15 meV between them count as one.", "These bands leave out spin–orbit coupling, which our DFT code can't give with the PAW files that we made to hold 4f in the core. It would change the coefficient wherever it splits or moves a band's edge. In VASP's r²SCAN, the bands have a gap of 6.85 eV with it, and a gap of 6.88 eV without.", "The highest power factor is sought among the dopings of 10¹⁷ to 10²¹ per cm³ that give the coefficient the carriers' own sign, and leave the Fermi level within 0.5 eV of the gap. At 300, 600 and 900 K it is still rising at one of those limits.", "The remaining notes are on the crystal's structure and ground state.", "Learned potentials relaxed some other structures of this formula and put them higher, and DFT didn't calculate them, so one may still be lower."]}, "run_times": {"this_property": ["Our DFT code, r²SCAN single point with band energies, 4 runs (12 atoms, 4×4×4 k-mesh): from 7 s (bands at 6 k-points) to 13 s (bands at 36 k-points) on 4 vCPUs (AMD EPYC), summing to 41 s.", "Our DFT code, r²SCAN single point with band energies (12 atoms, 4×4×4 k-mesh, bands at 162 k-points): 10 s on 16 vCPUs (AMD EPYC).", "Gaussian-process model of a hybrid's correction to the bands, 3 runs: 1 to 2 s each on 4 vCPUs, summing to 5 s.", "Our DFT code, HSE06 single point with band energies, 2 runs (12 atoms, 32 k-points, light settings): 73 s (bands at 20 k-points) and 2.2 min (bands at 28 k-points) on 16 vCPUs (AMD EPYC).", "BoltzTraP2, band interpolation and Boltzmann transport (12 atoms, 11 bands, 193 irreducible k-points): 7 s on 4 vCPUs (Intel Xeon).", "BoltzTraP2, band interpolation and search for valleys (12 atoms, 11 bands, 193 irreducible k-points): 2 s on 4 vCPUs (Intel Xeon).", "Together these used 61 vCPU-minutes."]}}